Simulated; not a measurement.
{"formula": "YMoRu", "space_group": "Imma", "property": "Bader charges", "method": {"name": "r²SCAN, with Bader's analysis of the density", "program": "our DFT code", "known_error": "In our tests on over 100 crystals, our DFT code's and VASP's mean charges of an element differed by 0.01 e in the median, and by about 0.3 e at most, in perchlorates, where our DFT code's match a calculation with all the electrons."}, "notes": ["A Bader charge is not an oxidation state: in a salt it's usually smaller, and in an alloy it also counts how the atoms share the space.", "Our own script averages the atoms' charges, and gives any maximum of the density on a bond between two like atoms of a non-metal or metalloid to those atoms.", "Electrons between the atoms, as in an electride, count as an atom's unless the density has a maximum there."], "values": {"mean_charges_e": {"Y": 1.56, "Mo": -0.24, "Ru": -1.32}, "mean_basin_volumes_Å3": {"Y": 14.7, "Mo": 19.2, "Ru": 22.1}}, "structure": {"cell": {"a": 5.204, "b": 5.785, "c": 7.433}, "sites": [["Y", "4e", 0, 0.25, 0.6272], ["Mo", "4c", 0.25, 0.25, 0.25], ["Ru", "4a", 0, 0, 0]], "relaxed_in": "r²SCAN", "starting_structure": "a calculated one from the Alexandria database"}, "ground_state": {"method": "r²SCAN", "program": "our DFT code", "energy_above_hull_meV_per_atom": 78, "magnetic_order": "none"}, "run_times": {"this_property": ["Our DFT code, r²SCAN single point with Bader charges (6 atoms, 800 k-points): 20 s on 4 vCPUs (AMD EPYC)."]}}